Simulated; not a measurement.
{"formula": "BaRuSn3", "space_group": "I4mm", "property": "electric field gradients and quadrupole couplings", "method": {"name": "r²SCAN", "program": "dft", "known_error": "In our tests on 74 crystals, 83 quadrupole couplings of various elements lay typically 10% from the measured ones, and within 25% four times in five, though small ones can be far off."}, "notes": ["The gradients are for atoms at rest. Vzz is the tensor's principal value of largest size. A coupling is the size of eQVzz/h, for the isotope's tabulated quadrupole moment Q (Stone, IAEA, INDC(NDS)-0833, 2021). A site's number counts its element's sites in the structure's order.", "Spin–orbit coupling is left out, which can move the gradients at and beside Sn. In our tests it moved some heavy elements' by next to nothing, and Bi's in Bi₂Se₃ by over half."], "caution": "Some of these results are doubtful; see the notes after them.", "values": {"sites": {"Ba": {"Vzz_1e21_V_per_m2": 2.12, "asymmetry": 0.0, "Vzz_axis": "along c (towards a neighbouring Ru)", "isotope": "137Ba", "quadrupole_coupling_size_MHz": 12.1, "highest_NQR_line_MHz": 6.06}, "Ru": {"Vzz_1e21_V_per_m2": 2.88, "asymmetry": 0.0, "isotope": "101Ru", "quadrupole_coupling_size_MHz": 32.0, "highest_NQR_line_MHz": 9.6}, "Sn1": {"Vzz_1e21_V_per_m2": -13.2, "asymmetry": 0.0}, "Sn2": {"Vzz_1e21_V_per_m2": 29.4, "asymmetry": 0.47}}}, "structure": {"cell": {"a": 4.905, "c": 11.186}, "sites": [["Ba", "2a", 0, 0, 0], ["Ru", "2a", 0, 0, 0.3403], ["Sn", "2a", 0, 0, 0.5688], ["Sn", "4b", 0, 0.5, 0.2515]], "relaxed_in": "r²SCAN", "starting_structure": "a calculated one from the Alexandria database"}, "ground_state": {"method": "r²SCAN", "program": "dft", "energy_above_hull_meV_per_atom": 53, "magnetic_order": "none"}, "notes_on_the_results": {"notes": ["At Ru, Sn1 and Sn2, a coarser mesh of k-points may change the gradient by up to a quarter, or by 0.04 × 10²¹ V/m² where it is small."]}, "run_times": {"this_property": ["r²SCAN single point with electric field gradients (5 atoms, 3,200 k-points): 19 s on 16 vCPUs (AMD EPYC).", "r²SCAN single point with electric field gradients (5 atoms, 1,600 k-points): 32 s on 4 vCPUs (AMD EPYC).", "Together these used 7.2 vCPU-minutes."]}}